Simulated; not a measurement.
{"film": "amorphous In₂O₃", "defect": "one added H", "method": "Plane-wave PAW DFT in VASP 6.6.1, with the potentials In_d, Ga_d_GW, Zn, O and H, at 450 eV, in a periodic amorphous cell of about 72 metal atoms, made self-consistent at the one k-point (¼, ¼, ¼). Each run begins with a rough one in PBEsol, which in a charged cell gives a BRMIX warning, as it starts from neutral atoms. Every run is a single point at a structure that r²SCAN relaxed in our DFT code, in a cell that a learned potential had quenched. A defect's structure is a minimum from a search about one site. It needn't be the lowest there, nor its charge the stable one. The cell has one defect for about 100 O, and a uniform background cancels any charge. Its O are matched to the perfect film's by the least movement, which also names any vacant site, and a distance from the defect is from the nearest of that site and its H. r²SCAN and LAK are meta-GGAs, and HSE06 is a screened hybrid. A shift is a core electron's binding energy, as XPS sees it, less its element's mean in the perfect cell. An initial-state shift has no hole, and is that of the depth of r²SCAN's 1s level, for the metals too. A shift with the hole comes from the cost in total energy of taking an electron from one atom's O 1s, In 3d, Ga 2p or Zn 2p shell and out of the cell, while the valence electrons relax, without spin, and the atoms and the other core electrons are held. That cost less the 1s level's depth is set against its mean over eight O, or two atoms of that metal, drawn at random from the perfect cell, and the difference is added to the initial-state shift. A defect's cell is aligned with the perfect one on the levels of the half of the atoms that lie furthest from the defect. The atoms described are any hydroxyl's O, the nearest metal to any H on metal and, where electrons are trapped, the nearby metal or pair of metals whose spheres gain most s electrons in r²SCAN. Beside an H, those must also match the metals that hold the electrons in our DFT code. If that leaves no O or no metal, the most changed one is added, which is that within 4 Å whose 1s level the defect moves most, up or down. In, Ga and Zn count as bonded to O within 2.65, 2.35 and 2.5 Å, and to H within 2.45, 2.2 and 2.25, and H to O within 1.3.", "film's_making": "The film is modelled by 7 cubic, periodic and stoichiometric cells of 180 atoms, with no surface and no hydrogen of their own. A learned potential cooled each from a melt, at 30 K/ps from 1,900 to 700 K, at no pressure. Most compositions were cooled more slowly, but those like this one then tend to crystallise. 5 more of this film's cells were dropped for beginning to crystallise. r²SCAN relaxed the cells to zero pressure, though a cube keeps a shear stress of about 1 GPa, and aged them: it put a vacancy (neutral, and +2) or a proton at each O, or a hydride beside each metal atom, relaxed, undid that and relaxed again, and kept any form that was over 0.04 eV lower with no O–O or metal–metal bond. A wider search can still find lower ones. A sputtered or ALD film isn't made so, and its structure may differ.", "known_errors": "An initial-state shift can have the wrong sign beside a defect: in our first 450 or so defects, r²SCAN's hole added 0.4 to 1.0 eV at a hydroxyl, and took 0.3 to 1.0 eV from a metal with trapped electrons, 0.2 ± 0.1 from a hydride's metal and 0.1 ± 0.2 from an O beside a vacancy. Beside a charged defect that was alone, with no free carriers, the shifts would be roughly 0.2 eV higher for each positive charge and lower for each negative one, which can be 100% of them, and that isn't added. The few drawn atoms leave the zero of the shifts with a hole unsure by about 0.04 eV, or 8% of a shift of 0.5 eV. In five defects' cells, a cutoff of 600 eV or four k-points moved r²SCAN's shifts by at most 0.01 eV, or 2% of their mean size. Between gases, such shifts were within about 5% of those of PySCF with all electrons, though each metal had only two or three gases. No larger cell was tried, and no second code has repeated a film.", "lab_check": "Against hydroxyls' measured O 1s shifts in eight crystalline hydroxides and oxyhydroxides, r²SCAN's were 14% (0.16 eV) off on average, mostly too small, which passes our bar of 25%. LAK's and HSE06's were 12% off. In amorphous InGaZnO₄, ZnGa₂O₄ and ZnAl₂O₄, seven separations of O 1s from a metal's line, less the same in that metal's own oxide, were 92% (0.23 eV) off in r²SCAN, which misses that bar, though the sources themselves scatter by 0.1 to 0.3 eV. The shifts of metal–metal bonds in GaSe and InSe had the right sign and were 33% too small, but are too few for a test. No shift at a vacancy or a hydride was checked.", "series": "XPS shifts: added H atoms in amorphous In₂O₃", "cell": {"name": "cell 6, site 127", "atoms_with_no_defect": "In72 O108", "side_Å": 13.45, "film's_density_g/cm³": 6.77}, "charge": "−1", "hydrogen_is": "a hydroxyl", "atoms_within_4_Å_of_the_defect_or_described_below,_by_their_numbers_in_this_cell,_xyz_in_Å": "H 180: 0.00 0.00 0.00; O 127: 0.13 -0.11 0.96; In 8: 0.53 2.02 1.60; O 83: 0.46 2.17 -1.43; O 117: 2.47 -0.13 -1.05; In 47: -1.70 -0.92 1.87; In 34: 2.51 -0.64 1.01; O 163: -1.69 -1.48 -2.38; O 173: 2.52 1.34 1.71; O 179: -3.13 -1.20 0.36; O 138: 1.98 -2.74 0.75; In 70: 2.53 1.85 -1.60; O 134: -1.41 -3.13 0.95; O 84: -2.04 1.28 -2.68; In 24: -0.06 1.33 -3.36; O 118: -2.29 1.14 2.56; In 50: -2.44 -2.83 -0.90; O 140: -0.54 -2.00 3.27; O 76: 1.68 -2.54 -2.46; In 15: -0.36 3.89 -0.36", "about_this_form": ["This form is a minimum in r²SCAN, but not in HSE06. Relaxing it in HSE06 in our DFT code led to another structure, with a move of 1.0 Å and a formation energy about 0.2 eV lower. All values here, HSE06's included, are at r²SCAN's structure.", "A wider search in r²SCAN has since found a lower form at this site and charge.", "In r²SCAN this form's highest filled level lies over the conduction edge or within 0.3 eV of it, so in a larger cell the band may take its electrons.", "Its H is bonded as at charge +1, and metals nearby trap the two further electrons. Except in Ga-rich films with no In, such forms nearly always lie over their site's form at +1 in HSE06, even with the Fermi level at the conduction edge.", "The film doesn't go back once this defect is undone, so its changes include a lasting rearrangement."], "atoms": [{"line": "O 1s of atom 127", "is": "a hydroxyl's O", "neighbours_(and_how_many_O_each_metal_has)": "In at 2.20 Å (6 O), In at 2.26 Å (3 O), In at 2.44 Å (6 O); H at 0.973 Å", "from_the_defect_Å": 0.97, "in_the_perfect_film": "In at 2.05 Å (6 O), In at 2.05 Å (5 O), In at 2.15 Å (6 O)", "moved_from_there_Å": 0.33, "initial-state_shift_in_r²SCAN_eV": 1.3, "of_which_the_change_from_the_perfect_film_eV": 2.0, "shift_with_the_hole_eV": {"r²SCAN": 1.95, "LAK": 2.05, "HSE06": 1.91}}, {"line": "In 3d of atom 8", "is": "a metal with a share of the trapped electrons", "neighbours": "O at 2.10, 2.18 and 2.26 Å; nearest metal In at 2.85 Å", "from_the_defect_Å": 2.63, "in_the_perfect_film": "O at 2.05, 2.09, 2.10, 2.16 and 2.32 Å; nearest metal In at 3.17 Å", "moved_from_there_Å": 0.51, "s_electrons_gained_in_r²SCAN": 0.19, "initial-state_shift_in_r²SCAN_eV": 0.63, "of_which_the_change_from_the_perfect_film_eV": 0.79, "shift_with_the_hole_eV": {"r²SCAN": -0.15, "LAK": -0.18, "HSE06": -0.22}}, {"line": "In 3d of atom 15", "is": "a metal with a share of the trapped electrons", "neighbours": "O at 2.16, 2.18, 2.19, 2.25 and 2.53 Å; nearest metal In at 2.85 Å", "from_the_defect_Å": 3.92, "in_the_perfect_film": "O at 2.03, 2.11, 2.12, 2.13 and 2.18 Å; nearest metal In at 3.12 Å", "moved_from_there_Å": 0.59, "s_electrons_gained_in_r²SCAN": 0.05, "initial-state_shift_in_r²SCAN_eV": 0.49, "of_which_the_change_from_the_perfect_film_eV": 0.5, "shift_with_the_hole_eV": {"r²SCAN": -0.07, "LAK": -0.12, "HSE06": -0.14}}], "other_atoms_within_4_Å": {"columns": "the atom (and its neighbours), its distance from the defect in Å, its initial-state shift in r²SCAN, and the change in that from the perfect film, in eV", "rows": ["O 83 (In3) 2.64 -0.27 -0.43", "O 117 (In3) 2.69 -0.21 0.17", "In 47 (6 O) 2.69 0.04 0.29", "In 34 (6 O) 2.78 0.11 0.51", "O 163 (In3) 3.27 -0.46 0.23", "O 173 (In3) 3.33 -0.10 0.41", "O 179 (In4) 3.37 -0.13 -0.10", "O 138 (In4) 3.46 0.33 0.22", "In 70 (5 O, was 4 O) 3.52 -0.22 -0.03", "O 134 (In4) 3.56 -0.50 0.13", "O 84 (In3) 3.61 -0.29 0.01", "In 24 (5 O, was 4 O) 3.61 0.37 0.03", "O 118 (In4) 3.61 0.14 -0.07", "In 50 (6 O) 3.84 -0.49 0.07", "O 140 (In4) 3.87 -0.04 0.20", "O 76 (In3) 3.91 -0.13 0.12"]}, "initial-state_shifts_in_r²SCAN_of_the_cell's_107_O_other_than_a_hydroxyl's": {"mean_change_from_the_perfect_film_of_the_11_within_4_Å_eV": 0.08, "greatest_eV": {"here": 1.13, "at_the_same_sites_in_the_perfect_film": 0.74}, "number_over_+0.8_eV": {"here": 2, "at_the_same_sites_in_the_perfect_film": 0}}, "rough_addition_to_the_shifts_beside_the_defect_if_it_were_alone,_with_no_background_or_free_carriers,_as_a_point_charge_in_the_film's_calculated_static_permittivity_eV": -0.16, "mean_seconds_for_one_hole_on_16_vCPUs,_with_the_last_two_starting_from_r²SCAN's_orbitals": {"the start in PBEsol": 233, "r²SCAN": 362, "LAK": 558, "HSE06": 2393}, "run_times": ["r²SCAN ground state, with core levels and field gradients, in VASP, 2 runs (180 to 181 atoms): 550 to 655 s each on 16 vCPUs (AMD EPYC).", "single points with a core hole in r²SCAN, then LAK, then HSE06, in VASP, 3 runs (181 atoms): 3,374 to 3,832 s each on 16 vCPUs (AMD EPYC).", "LAK ground state, with core levels and field gradients, in VASP (181 atoms): 876 s on 16 vCPUs (AMD EPYC).", "HSE06 ground state, with core levels and field gradients, in VASP (181 atoms): 2,795 s on 16 vCPUs (AMD EPYC)."]}